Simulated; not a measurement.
{"series": "On amorphous SiO₂ with 1.4 free OH per nm², one Si atom takes one acnac after another", "what_changes": "their number", "about": "These values are gathered from the members' own records, and the series may have further members that aren't given here. A pair of members is compared in the methods that have both. The methods disagree on it if two put it in opposite orders, each by more than any stated margin, and it's otherwise too close to tell if one is within that margin. Signs are counted likewise. A percentage is null where the mean size is within the margin. Agreement between methods doesn't show that they're right.", "quantities": [{"quantity": "the energy to take up the last ligand from its acid, in eV", "methods_and_checks": ["A model of a step in thermal atomic layer etching. Materials and reagents are varied systematically, so this pair needn't be a known or workable etch. Each value is the energy of its equation's right side less the left, so a large positive one is a very unfavourable step. What isn't in square brackets is a gas. Each gas is the one written molecule, though some would condense or form dimers, as those of Al and Ga do strongly. Plane-wave PAW DFT, with no zero-point terms. Learned potentials proposed the structures, r²SCAN+rVV10 converged them, and any other method is a single point on those. RPBE has no dispersion term, so can put a state that dispersion binds, as it does a large adsorbed molecule, far too high. This sort missed our check against whether acetylacetone etches oxide powders continuously, a little or not at all, which tests only an order. Over 9 cases, the energy of an atom's whole removal from one flat face in r²SCAN+rVV10 put 7 of 20 like pairs (35%) in the measured order, where the mark was 75% and chance gives 50%. So these energies alone don't tell which oxides an acid etches. No other acid was tested. Split afterwards, 4 of 6 pairs of one valence were right, but only 3 of the other 14. The likely reason is that these energies lack the entropy of the gas that is used up, and so favour a metal that takes more ligands. With two or more ligands on the atom, one search alone can miss a far lower form. "], "members": [{"member": "1", "note": "[surface] + Hacnac → [Si with 1 acnac, 1 H]. acnac is 4-iminopent-2-en-2-olate. The reacting Si is in a strained three-membered ring, so it's probably more reactive than most of a silica surface. The whole face can rebuild to a lower form. Its own record lists a doubt.", "r²SCAN+rVV10": -2.8, "HSE06-D3(BJ)": -2.81, "rev-vdW-DF2": -2.43, "RPBE": -0.95, "ωB97M-V": -2.77}, {"member": "2", "note": "[Si with 1 acnac, 1 H] + Hacnac → [Si with 2 acnac, 2 H]. With 2 acnac, 1 of the surface's own O has changed site. That state's energy includes this, on which the methods can differ much. With 2 acnac, the Si atom has moved 2.9 Å from its site, and is already partly removed. acnac is 4-iminopent-2-en-2-olate. The reacting Si is in a strained three-membered ring, so it's probably more reactive than most of a silica surface. The whole face can rebuild to a lower form. Its own record lists a doubt.", "r²SCAN+rVV10": -0.74, "HSE06-D3(BJ)": -0.71, "rev-vdW-DF2": -0.67, "RPBE": -0.1, "ωB97M-V": -0.77}, {"member": "3", "note": "[Si with 2 acnac, 2 H] + Hacnac → [Si with 3 acnac, 3 H]. With 2 acnac, 1 of the surface's own O has changed site. That state's energy includes this, on which the methods can differ much. With 2 acnac, the Si atom has moved 2.9 Å from its site, and is already partly removed. On the surface SiC₁₅H₂₄N₃O₃ is held as a cation, with a Bader charge of +0.9. With 3 acnac, 1 proton lies under the surface, and no way there was calculated. So that state's energy isn't that of binding on top. With 3 acnac, 1 of the surface's own O has changed site. That state's energy includes this, on which the methods can differ much. With 3 acnac, the Si atom has moved 6.1 Å from its site, and is already partly removed. acnac is 4-iminopent-2-en-2-olate. The reacting Si is in a strained three-membered ring, so it's probably more reactive than most of a silica surface. The whole face can rebuild to a lower form. Its own record lists a doubt.", "r²SCAN+rVV10": -0.97, "HSE06-D3(BJ)": -1.04, "rev-vdW-DF2": -0.9, "RPBE": 0.2, "ωB97M-V": -1.04}], "agreement": {"margin": 0.03, "all methods but RPBE": {"on_each_member's_sign": {"agree": 3, "disagree": 0}, "on_each_pair's_order": {"agree": 3, "disagree": 0}}, "all methods": {"on_each_member's_sign": {"agree": 2, "disagree": 1}, "on_each_pair's_order": {"agree": 2, "disagree": 1}}, "HSE06-D3(BJ) against r²SCAN+rVV10": {"on_each_member's_sign": {"agree": 3, "disagree": 0}, "on_each_pair's_order": {"agree": 3, "disagree": 0}, "mean_difference": -0.0167, "mean_absolute_difference_as_percent_of_the_mean_size": 2.4, "mean_absolute_difference_in_changes_between_members_as_percent_of_their_mean_size": 4.9}, "rev-vdW-DF2 against r²SCAN+rVV10": {"on_each_member's_sign": {"agree": 3, "disagree": 0}, "on_each_pair's_order": {"agree": 3, "disagree": 0}, "mean_difference": 0.17, "mean_absolute_difference_as_percent_of_the_mean_size": 11.3, "mean_absolute_difference_in_changes_between_members_as_percent_of_their_mean_size": 14.6}, "ωB97M-V against r²SCAN+rVV10": {"on_each_member's_sign": {"agree": 3, "disagree": 0}, "on_each_pair's_order": {"agree": 3, "disagree": 0}, "mean_difference": -0.0233, "mean_absolute_difference_as_percent_of_the_mean_size": 2.9, "mean_absolute_difference_in_changes_between_members_as_percent_of_their_mean_size": 4.9}, "RPBE against r²SCAN+rVV10": {"on_each_member's_sign": {"agree": 2, "disagree": 1}, "on_each_pair's_order": {"agree": 2, "disagree": 1}, "mean_difference": 1.22, "mean_absolute_difference_as_percent_of_the_mean_size": 81.2, "mean_absolute_difference_in_changes_between_members_as_percent_of_their_mean_size": 58.7}}}]}